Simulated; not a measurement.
{"formula": "MgVO3", "space_group": "Cmcm", "property": "dielectric response", "method": {"name": "r²SCAN+U (U = 1 eV on V) finite displacements for the vibrations and the Born charges, by forces and Berry phases, and HSE06 perturbation theory for the electronic permittivity, at 0 K, in its magnetic order and averaged over that order's domains", "program": "dft", "known_error": "In our tests of this method on magnetic insulators in which HSE06 gave a value, most of them with a U, the electronic permittivity was typically 5% from the measured one (12 crystals, whose mean errors reached 10%), and the static one typically 7% (15, many measured at room temperature, whose mean errors reached 21%)."}, "notes": ["Perturbation theory here doesn't take r²SCAN with spin, so the electronic permittivity is HSE06's, on the same structure.", "The indices and the reflectance, at normal incidence, hold well below the gap and above the vibrations, and the polarisability is by Clausius and Mossotti's relation. A single permittivity is a mean over directions, and the single index and the reflectance follow from the mean electronic permittivity. The principal indices are listed lowest first, and the birefringence is their spread.", "Tensors have x along a and y in the plane of a and b, and a Born tensor is that of the atom at its site's listed position, with a row for each direction of the field. An element's sites are numbered in the structure's order.", "The listed frequencies are harmonic, at Γ and transverse, with each degenerate set given once. Stability away from Γ wasn't calculated.", "The remaining notes are on the crystal's structure and ground state.", "r²SCAN+U can choose the wrong magnetic order, or give one to a crystal that really has none.", "A U can give moments to a compound with one d electron that really has none, as it does the metal SrVO₃, and VO₂, whose ions really pair."], "caution": "The crystal's structure or ground state is in some doubt; see the notes after the results.", "values": {"static_permittivity": 5.95, "electronic_permittivity": 2.99, "ionic_permittivity": 2.96, "refractive_index": 1.73, "principal_refractive_indices": [1.644, 1.749, 1.791], "birefringence": 0.147, "reflectance_below_the_gap": 0.071, "electronic_polarisability_Å3_per_formula_unit": 6.61, "static_permittivity_tensor": [[5.79, 0, 0], [0, 4.95, 0], [0, 0, 7.11]], "electronic_permittivity_tensor": [[2.7, 0, 0], [0, 3.06, 0], [0, 0, 3.21]], "born_charges_e": [{"site": "Mg", "mean": 2.26, "tensor": [[2.61, 0, 0], [0, 2.25, 0], [0, 0, 1.92]]}, {"site": "V", "mean": 3.09, "tensor": [[2.18, 0, 0], [0, 3.32, 0], [0, 0, 3.78]]}, {"site": "O1", "mean": -1.67, "tensor": [[-0.74, 0, 0], [0, -3.48, 0], [0, 0, -0.77]]}, {"site": "O2", "mean": -1.84, "tensor": [[-2.02, 0, 0], [0, -1.04, 0.36], [0, 0.59, -2.46]]}], "infrared_active_frequencies_cm-1": [160, 198, 279, 351, 409, 410, 481, 527, 591, 703, 960], "permittivity_that_each_adds": [0.23, 0.16, 0.0, 0.0, 0.23, 0.51, 0.12, 1.06, 0.35, 0.03, 0.26], "other_optical_frequencies_cm-1": [93, 194, 242, 273, 302, 327, 334, 370, 414, 440, 456, 474, 610, 643, 679, 993], "highest_polar_longitudinal_frequency_cm-1": 1084}, "structure": {"cell": {"a": 5.258, "b": 10.106, "c": 5.228}, "sites": [["Mg", "4c", 0, 0.0744, 0.25], ["V", "4c", 0, 0.4294, 0.25], ["O", "4c", 0, 0.2662, 0.25], ["O", "8e", 0.2623, 0, 0]], "relaxed_in": "r²SCAN+U (U = 1 eV on V)", "starting_structure": "a calculated one from the Materials Project"}, "ground_state": {"method": "r²SCAN+U", "program": "dft", "energy_above_hull_meV_per_atom": 0, "magnetic_order": "antiferromagnetic", "kind_of_order_is_decided_in_this_method": false}, "notes_on_the_results": {"notes": ["Of the 2.96 that the ions add to the mean permittivity, 1.06 comes from the vibration at 527 cm⁻¹ (kinetic energy 68% O and 26% V), 0.51 from that at 410 cm⁻¹ (75% Mg, 13% O and 12% V) and 0.35 from that at 591 cm⁻¹ (56% O and 44% V). The lowest vibration that adds 0.1 or more is at 160 cm⁻¹ (83% O and 17% Mg), and adds 0.23. The polar vibrations' mean frequency, weighted by what each adds and taken over inverse squares, is 355 cm⁻¹.", "The lowest optical vibration's kinetic energy is 84% O and 13% V, and the highest one's 79% O and 21% V.", "The structure's symmetry forbids piezoelectricity.", "For comparison, the crystal was relaxed again and calculated wholly in PBEsol, with a U of 2.4 eV on V. Its volume there is 0.3% larger. That gives a mean electronic permittivity of 3.34 and a static one of 6.35, with the lowest vibration at 91 cm⁻¹. That relaxation, and any run in PBEsol with phonons or Berry phases, count in this record's times, but not in its values.", "The remaining notes are on the crystal's structure and ground state.", "The magnetic order is undecided, since the lowest states are too close to rank with confidence.", "The gap depends on the order: in r²SCAN+U and on the same k-points, another state, with a net moment of 1.0 μB per formula unit, has a gap that is 0.14 eV narrower."]}, "run_times": {"this_property": ["r²SCAN+U finite-difference Γ-point phonons with their ground state (20 atoms, 60 k-points, spin-polarised): 20 min on 16 vCPUs (AMD EPYC).", "r²SCAN+U single point with Berry-phase polarisation, 19 runs (20 atoms, 90 k-points, spin-polarised): 78 s to 2.3 min each on 16 vCPUs (AMD EPYC), summing to 33 min.", "HSE06 single point (20 atoms, 18 k-points, spin-polarised): 1.7 min on 16 vCPUs (AMD EPYC).", "HSE06 DFPT permittivity and Born charges with their ground state (20 atoms, 18 k-points, spin-polarised): 13 min on 32 vCPUs (AMD EPYC).", "PBEsol+U single point, 4 runs (20 atoms, spin-polarised): from 9 s to 14 s (both of those: 36 k-points) on 4 vCPUs (AMD EPYC), summing to 42 s.", "PBEsol+U single point (20 atoms, 150 k-points, spin-polarised): 16 s on 16 vCPUs (AMD EPYC).", "PBEsol+U search for the lowest filling of the orbitals, 2 runs (20 atoms, 8 k-points, spin-polarised, light settings): 5 to 6 s each on 4 vCPUs (AMD EPYC).", "PBEsol+U relaxation (20 atoms, 36 k-points, spin-polarised, 5 steps): 8 s on 16 vCPUs (AMD EPYC).", "PBEsol+U single point with band energies, 2 runs (20 atoms, 150 k-points, spin-polarised): 14 s (bands at 34 k-points) and 30 s (bands at 91 k-points) on 16 vCPUs (AMD EPYC).", "PBEsol+U DFPT Γ-point phonons, permittivity and Born charges with their ground state (20 atoms, 60 k-points, 144-point k-mesh for the field's response in a reduced basis, spin-polarised): 22 min on 16 vCPUs (AMD EPYC).", "Together these used 28 vCPU-hours."]}}